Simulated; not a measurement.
{"formula": "HfZrAl6", "space_group": "I4mm", "property": "electric field gradients and quadrupole couplings", "method": {"name": "r²SCAN", "program": "dft", "known_error": "In our tests on 74 crystals, 83 quadrupole couplings of various elements lay typically 10% from the measured ones, and within 25% four times in five, though small ones can be far off."}, "notes": ["The gradients are for atoms at rest. Vzz is the tensor's principal value of largest size. A coupling is the size of eQVzz/h, for the isotope's tabulated quadrupole moment Q (Stone, IAEA, INDC(NDS)-0833, 2021). A site's number counts its element's sites in the structure's order.", "Spin–orbit coupling is left out, which can move the gradients at and beside Hf. In our tests it moved some heavy elements' by next to nothing, and Bi's in Bi₂Se₃ by over half."], "caution": "Some of these results are doubtful; see the notes after them.", "values": {"sites": {"Hf": {"Vzz_1e21_V_per_m2": -6.02, "asymmetry": 0.0, "isotope": "177Hf", "quadrupole_coupling_size_MHz": 491, "highest_NQR_line_MHz": 105}, "Zr": {"Vzz_1e21_V_per_m2": -1.38, "asymmetry": 0.0, "isotope": "91Zr", "quadrupole_coupling_size_MHz": 5.87, "highest_NQR_line_MHz": 1.76}, "Al1": {"Vzz_1e21_V_per_m2": 3.2, "asymmetry": 0.0, "Vzz_axis": "along c", "isotope": "27Al", "quadrupole_coupling_size_MHz": 11.3, "highest_NQR_line_MHz": 3.4}, "Al2": {"Vzz_1e21_V_per_m2": 3.17, "asymmetry": 0.0, "Vzz_axis": "along c", "isotope": "27Al", "quadrupole_coupling_size_MHz": 11.2, "highest_NQR_line_MHz": 3.37}, "Al3": {"Vzz_1e21_V_per_m2": 2.53, "asymmetry": 0.02, "Vzz_axis": "at right angles to c", "isotope": "27Al", "quadrupole_coupling_size_MHz": 8.96, "highest_NQR_line_MHz": 2.69}, "Al4": {"Vzz_1e21_V_per_m2": -0.89, "asymmetry": 0.17, "Vzz_axis": "along c", "isotope": "27Al", "quadrupole_coupling_size_MHz": 3.15, "highest_NQR_line_MHz": 0.941}}}, "structure": {"cell": {"a": 3.987, "c": 17.155}, "sites": [["Hf", "2a", 0, 0, 0], ["Zr", "2a", 0, 0, 0.2382], ["Al", "2a", 0, 0, 0.4939], ["Al", "2a", 0, 0, 0.7445], ["Al", "4b", 0, 0.5, 0.1183], ["Al", "4b", 0, 0.5, 0.3702]], "relaxed_in": "r²SCAN", "starting_structure": "a calculated one from the Open Quantum Materials Database"}, "ground_state": {"method": "r²SCAN", "program": "dft", "energy_above_hull_meV_per_atom": 0, "magnetic_order": "none"}, "notes_on_the_results": {"notes": ["By Löwdin's projections, Al1's p orbital along the axis of Vzz holds 0.57 electrons, and the two across it 0.76 each on average; Al2's p orbital along the axis of Vzz holds 0.58 electrons, and the two across it 0.75 each on average; Al3's p orbital along the axis of Vzz holds 0.64 electrons, and the two across it 0.78 each on average. These counts move charge from anions to cations, so they compare only between sites with like neighbours, and to about 0.03 electron. In our tests an imbalance of under 0.2 electron followed the gradient poorly.", "At Hf and Zr, a coarser mesh of k-points may change the gradient by up to a quarter, or by 0.04 × 10²¹ V/m² where it is small."]}, "run_times": {"this_property": ["r²SCAN single point with electric field gradients (8 atoms, 3,087 k-points): 14 s on 16 vCPUs (AMD EPYC).", "r²SCAN single point with electric field gradients (8 atoms, 1,600 k-points): 26 s on 4 vCPUs (AMD EPYC).", "r²SCAN single point (8 atoms, 675 k-points): 13 s on 4 vCPUs (AMD EPYC).", "Together these used 6.3 vCPU-minutes."]}}